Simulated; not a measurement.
{"series": "Pt adatoms on Au(111), under strain", "what_changes": "the biaxial strain", "about": "These values are gathered from the members' own records, and the series may have further members that aren't given here. A pair of members is compared in the methods that have both. The methods disagree on it if two put it in opposite orders, each by more than any stated margin, and it's otherwise too close to tell if one is within that margin. Signs are counted likewise. A percentage is null where the mean size is within the margin. Agreement between methods doesn't show that they're right.", "quantities": [{"quantity": "barrier for hopping, in the easiest direction, in eV", "methods_and_checks": [{"for": ["3% of biaxial compression", "1.5% of biaxial compression", "1.5% of biaxial tension", "3% of biaxial tension"], "about": "Plane-wave PAW in the DFT code. Sites and paths were searched on a learned potential that was corrected to each member's first method, and were converged in every semilocal one, while any hybrid's values are single points. A barrier for hopping is the highest saddle on the lowest route that was found from the adatom's lowest site to a copy of it, less that site's energy. On flat faces, mostly of metals, r²SCAN+rVV10's barriers have a median error of 26% against 87 measurements, which misses our mark of 20%. No strained, capped, alloyed or partly covered metal was among them."}, {"for": ["no strain"], "about": "Plane-wave PAW in the DFT code. Sites and paths were searched on a learned potential that was corrected to each member's first method, and were converged in every semilocal one, while any hybrid's values are single points. A barrier for hopping is the highest saddle on the lowest route that was found from the adatom's lowest site to a copy of it, less that site's energy. On flat faces, mostly of metals, r²SCAN+rVV10's barriers have a median error of 26% against 87 measurements, which misses our mark of 20%."}], "members": [{"member": "3% of biaxial compression", "r²SCAN+rVV10": 0.068, "PBEsol": 0.087, "RPBE": 0.081}, {"member": "1.5% of biaxial compression", "r²SCAN+rVV10": 0.124, "PBEsol": 0.137, "RPBE": 0.105}, {"member": "no strain", "r²SCAN+rVV10": 0.168, "PBEsol": 0.173, "RPBE": 0.14}, {"member": "1.5% of biaxial tension", "r²SCAN+rVV10": 0.201, "PBEsol": 0.201, "RPBE": 0.169}, {"member": "3% of biaxial tension", "r²SCAN+rVV10": 0.227, "PBEsol": 0.226, "RPBE": 0.181}], "agreement": {"margin": 0.02, "all methods": {"on_each_member's_sign": {"agree": 5, "disagree": 0}, "on_each_pair's_order": {"agree": 9, "disagree": 0, "too_close_to_tell": 1}}, "PBEsol against r²SCAN+rVV10": {"on_each_member's_sign": {"agree": 5, "disagree": 0}, "on_each_pair's_order": {"agree": 10, "disagree": 0}, "mean_difference": 0.0072, "mean_absolute_difference_as_percent_of_the_mean_size": 4.8, "mean_absolute_difference_in_changes_between_members_as_percent_of_their_mean_size": 13.4}, "RPBE against r²SCAN+rVV10": {"on_each_member's_sign": {"agree": 5, "disagree": 0}, "on_each_pair's_order": {"agree": 9, "disagree": 0, "too_close_to_tell": 1}, "mean_difference": -0.0224, "mean_absolute_difference_as_percent_of_the_mean_size": 17.5, "mean_absolute_difference_in_changes_between_members_as_percent_of_their_mean_size": 33.2}}}, {"quantity": "adsorption energy, in eV", "methods_and_checks": ["Plane-wave PAW in the DFT code. Sites and paths were searched on a learned potential that was corrected to each member's first method, and were converged in every semilocal one, while any hybrid's values are single points. An adsorption energy is from the clean slab and the free atom, and is negative where the atom binds. Against 26 measured adsorption energies of metal atoms, nearly all on metals, r²SCAN+rVV10's median error is 26% (0.53 eV; always guessing the measured median gives 15%), and it binds too strongly in 21. That misses our mark of 10%."], "members": [{"member": "3% of biaxial compression", "r²SCAN+rVV10": -4.012, "PBEsol": -4.226, "RPBE": -3.188}, {"member": "1.5% of biaxial compression", "r²SCAN+rVV10": -4.083, "PBEsol": -4.296, "RPBE": -3.216}, {"member": "no strain", "r²SCAN+rVV10": -4.202, "PBEsol": -4.432, "RPBE": -3.318}, {"member": "1.5% of biaxial tension", "r²SCAN+rVV10": -4.334, "PBEsol": -4.531, "RPBE": -3.439}, {"member": "3% of biaxial tension", "r²SCAN+rVV10": -4.498, "PBEsol": -4.672, "RPBE": -3.59}], "agreement": {"margin": 0.02, "all methods": {"on_each_member's_sign": {"agree": 5, "disagree": 0}, "on_each_pair's_order": {"agree": 10, "disagree": 0}}, "PBEsol against r²SCAN+rVV10": {"on_each_member's_sign": {"agree": 5, "disagree": 0}, "on_each_pair's_order": {"agree": 10, "disagree": 0}, "mean_difference": -0.206, "mean_absolute_difference_as_percent_of_the_mean_size": 4.9, "mean_absolute_difference_in_changes_between_members_as_percent_of_their_mean_size": 10.5}, "RPBE against r²SCAN+rVV10": {"on_each_member's_sign": {"agree": 5, "disagree": 0}, "on_each_pair's_order": {"agree": 10, "disagree": 0}, "mean_difference": 0.876, "mean_absolute_difference_as_percent_of_the_mean_size": 20.7, "mean_absolute_difference_in_changes_between_members_as_percent_of_their_mean_size": 16.0}}}]}